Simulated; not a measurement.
{"formula": "Na2Sc2UTe6", "space_group": "C2/m", "property": "relaxed structure and formation energy", "method": {"name": "r²SCAN+rVV10", "program": "dft", "known_error": "On compounds of Pa to Cm in our tests, with or without rVV10, it missed over 50 measured formation enthalpies by 0.07 to 0.08 eV per atom and 147 volumes by 2.2% on average. Its competing phases and elements may have used any of our builds. Put on one zero, their energies agreed within 0.13 meV per atom in nine of ten, but about one magnetic run in fifty ended in another state."}, "notes": ["A learned potential took the relaxation's first steps, and DFT finished it. No distortion of lower symmetry was looked for, except any that an order of spins or orbitals brings, so the crystal may be unstable against one.", "In our tests the cohesive energies of 22 transition metals missed by 0.4 eV per atom on average, and a compound carries its elements' errors in proportion.", "In our tests the cohesive energies of Th to Cm missed by up to 1 eV per atom.", "A label such as Te1 counts that element's sites, in the structure's order.", "The formation energy is relative to bcc Na, hcp Sc (ferromagnetic in r²SCAN+rVV10, unlike the real metal; the moments lower that metal by about 40 meV per Sc atom), α-U and trigonal Te.", "A partly filled 5f shell has several states in r²SCAN, and a calculation can end in one that is up to 0.1 eV per atom above the lowest, with another gap and another ranking of the magnetic orders.", "The moments on uranium are the spins alone, without the orbital moment, which opposes the spin and is usually as large or larger. The real moments on uranium, and their order, may be quite different, or they may vanish.", "Uranium has no stable isotope, so this crystal is radioactive.", "With moments on an open 5f shell, the gap in r²SCAN+rVV10 was typically one to two thirds of HSE06's in our tests, both without spin–orbit coupling, which may narrow them.", "r²SCAN+rVV10 can choose the wrong magnetic order, or give one to a crystal that really has none."], "caution": "Some of these results are doubtful; see the notes after them.", "structure": {"cell": {"a": 7.336, "b": 12.816, "c": 7.793, "beta": 108.09}, "sites": [["Na", "4g", 0, 0.1612, 0], ["Sc", "4h", 0, 0.3318, 0.5], ["U", "2c", 0, 0, 0.5], ["Te", "4i", 0.2734, 0, 0.2725], ["Te", "8j", 0.248, 0.1715, 0.729]], "relaxed_in": "r²SCAN+rVV10", "before_relaxation": {"source": "a calculated one from the Alexandria database", "space_group": "C2/m", "cell": {"a": 7.364, "b": 12.785, "c": 8.012, "beta": 107.59}, "sites": [["Na", "4g", 0, 0.1622, 0], ["Sc", "4h", 0, 0.332, 0.5], ["U", "2c", 0, 0, 0.5], ["Te", "4i", 0.2726, 0, 0.2781], ["Te", "8j", 0.2459, 0.1708, 0.724]]}}, "values": {"formation_energy_eV_per_atom": -1.272, "cohesive_energy_eV_per_atom": 4.16, "band_gap_eV": 0.54, "gap_is_direct": false, "least_direct_gap_eV": 0.71, "density_g_per_cm3": 5.43, "volume_Å3_per_atom": 31.66, "magnetic_order": "antiferromagnetic", "kind_of_order_is_decided_in_this_method": true, "net_moment_μB_per_formula_unit": 0.0, "dimensions_of_bonding": 3, "is_polar": false, "nearest_neighbours_Å": {"Sc–Te": 2.94, "U–Te": 3.05, "Na–Te": 3.17}, "neighbours": {"Na": "6 Te (2 at 3.17 and 4 at 3.19 Å) [NaTe₆ octahedron, angles 82 to 99°]", "Sc": "6 Te (2 at 2.94 and 4 at 2.95 Å) [ScTe₆ octahedron]", "U": "6 Te (4 at 3.05 and 2 at 3.06 Å) [UTe₆ octahedron]", "Te1": "2 Sc at 2.95 Å, 1 U at 3.06 Å and 2 Na at 3.19 Å", "Te2": "2 Sc at 2.94 and 2.95 Å, 1 U at 3.05 Å and 2 Na at 3.17 and 3.19 Å"}}, "notes_on_the_results": {"notes": ["Through its 6 Te, Na shares edges with 3 Na, 4 Sc and 2 U, and corners with 4 Sc and 2 U. Through its 6 Te, Sc shares edges with 4 Na, 3 Sc and 3 U, and corners with 4 Na. Through its 6 Te, U shares edges with 4 Na and 6 Sc, and corners with 4 Na.", "No energy above the hull was calculated in this method.", "An order of the f orbitals strains the crystal by up to 0.4%, which is averaged out in the structure that is given.", "Its gap is called direct or indirect in the zone of the magnetic cell, which is twice as large as the crystal's primitive cell and folds its bands. Spin–orbit coupling, which is left out, splits the 5f bands of uranium, and may change the band gap markedly.", "The f electrons can settle in several states here, and a plain start needn't reach the lowest. So after a first relaxation and search of the magnetic orders, the DFT code searched for it, on coarse settings and with no symmetry imposed. The r²SCAN+rVV10 structure and order were then found again, starting from that search's orbitals, which may have less symmetry than the structure that is given. A lower state may still exist, as in a larger cell. Each search of the orbitals was also tried with a negligible U, of 10⁻⁶ eV, which can change where it ends. The crystal isn't compared with competing phases, since their orbitals weren't searched in that way. The ground state wasn't run with spin–orbit coupling, since such a run can't be started from chosen orbitals here."]}, "run_times": {"relaxation_and_ground_state": ["The learned potential PET-OMat, first guess at the structure, which DFT may not use (11 atoms): 6 s on 4 vCPUs (AMD EPYC).", "r²SCAN+rVV10 single point, 5 runs (11 atoms): from 16 s (36 k-points, light settings) to 48 s (30 k-points, spin-polarised) on 4 vCPUs (Intel Xeon), summing to 2.7 min.", "r²SCAN+rVV10 single point, 9 runs (spin-polarised): from 14 s (22 atoms, 20 k-points, light settings) to 45 s (11 atoms, 192 k-points) on 16 vCPUs, summing to 4.5 min.", "r²SCAN+rVV10 relaxation, 3 runs (11 atoms, spin-polarised): from 4.0 min (4×4×4 k-mesh, 6 steps) to 8.4 min (5×5×5 k-mesh, 2 steps) on 16 vCPUs (Intel Xeon), summing to 19 min.", "r²SCAN+rVV10 relaxation, 2 runs (11 atoms, 4×4×4 k-mesh, spin-polarised, 5 steps): 16 to 23 min each on 4 vCPUs (Intel Xeon).", "r²SCAN+rVV10 search for the lowest filling of the orbitals, 6 runs (spin-polarised, light settings): from 74 s (11 atoms, 8 k-points) to 12 min (22 atoms, 4 k-points) on 4 vCPUs (Intel Xeon), summing to 28 min.", "r²SCAN+rVV10 single point, 18 runs: from 91 s (11 atoms, 48 k-points, light settings) to 27 min (22 atoms, 32 k-points, spin-polarised) on 4 vCPUs (Intel Xeon), summing to 2.5 h.", "r²SCAN+rVV10 single point (22 atoms, 75 k-points, spin-polarised): 4.9 min on 16 vCPUs (Intel Xeon).", "r²SCAN+rVV10 single point with band energies, 3 runs (22 atoms, 75 k-points, spin-polarised): from 5.8 min (bands at 15 k-points) to 10 min (bands at 142 k-points) on 16 vCPUs (Intel Xeon), summing to 23 min.", "Together these used 28 vCPU-hours."]}}